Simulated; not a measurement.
{"formula": "Na2Ni3Se4", "space_group": "Fmmm", "property": "band gap", "method": {"name": "HSE06, without phonons or spin–orbit coupling, but for the values that name the coupling", "program": "dft", "known_error": "In our tests on eight compounds of Cr, Fe, Co or Ni without moments, HSE06's gap was always wider than the measured one, by 0.5 to 2.3 eV, about as much as it lay above plain r²SCAN's."}, "notes": ["HSE06's band edges were sought on its k-mesh, at points where the ground state's bands lie at or near their edges, and where its own levels pointed to a narrower gap. So a place that symmetry doesn't fix is usually taken from those bands, and is only rough.", "The change that spin–orbit coupling makes to the gap is from HSE06 made self-consistent with it.", "Coordinates of k are in the reciprocal axes of the conventional cell."], "structure": {"cell": {"a": 5.538, "b": 10.924, "c": 12.112}, "sites": [["Na", "8i", 0, 0, 0.3559], ["Ni", "4a", 0, 0, 0], ["Ni", "8e", 0.25, 0.25, 0], ["Se", "16m", 0, 0.1555, 0.1284]], "relaxed_in": "r²SCAN", "starting_structure": "a calculated one, made by putting other elements into a structure from the Materials Project or the Crystallography Open Database and relaxing it with the learned potential PET-OMat"}, "values": {"band_gap_eV": 1.09, "gap_type": "indirect", "valence_top_at": "near k = (0.5, 0, 0)", "conduction_bottom_at": "near k = (0.48, 0, 1)", "least_direct_gap_eV": 1.39, "least_direct_gap_at": "near k = (0.48, 0, 1)", "band_gap_with_spin_orbit_eV": 1.09, "least_direct_gap_with_spin_orbit_eV": 1.38}, "ground_state": {"method": "r²SCAN", "program": "dft", "energy_above_hull_meV_per_atom": 34, "band_gap_eV": 0.18, "magnetic_order": "none"}, "run_times": {"this_property": ["HSE06 single point with band energies, 2 runs (9 atoms, bands at 8 k-points): 29 s (81 k-points) and 40 s (5×5×5 k-mesh) on 16 vCPUs (Intel Xeon).", "r²SCAN+SOC single point with band energies (9 atoms, 60 k-points, with a search for the band edges over many further k-points): 20 s on 16 vCPUs (Intel Xeon).", "HSE06+SOC single point with band energies (9 atoms, 81 k-points, bands at 2 k-points): 2.4 min on 32 vCPUs (Intel Xeon).", "Together these used 1.7 vCPU-hours."]}}